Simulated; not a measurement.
{"formula": "Pd5AuSe8", "space_group": "F-43m", "property": "Bader charges", "method": {"name": "r²SCAN, with Bader's analysis of the density", "program": "our DFT code", "known_error": "In our tests on over 100 crystals, our DFT code's and VASP's mean charges of an element differed by 0.01 e in the median, and by about 0.3 e at most, in perchlorates, where our DFT code's match a calculation with all the electrons."}, "notes": ["Sites are numbered by element in the order of the structure's list, and are given only where an element's atoms differ by 0.05 e or more.", "A Bader charge is not an oxidation state: in a salt it's usually smaller, and in an alloy it also counts how the atoms share the space.", "Our own script averages the atoms' charges, and gives any maximum of the density on a bond between two like atoms of a non-metal or metalloid to those atoms.", "Electrons between the atoms, as in an electride, count as an atom's unless the density has a maximum there.", "The values leave out spin–orbit coupling."], "structure": {"cell": {"a": 10.627}, "sites": [["Pd", "4a", 0, 0, 0], ["Pd", "16e", 0.626, 0.626, 0.626], ["Au", "4c", 0.25, 0.25, 0.25], ["Se", "16e", 0.3882, 0.3882, 0.3882], ["Se", "16e", 0.8646, 0.8646, 0.8646]], "relaxed_in": "r²SCAN", "starting_structure": "a calculated one from the Alexandria database"}, "values": {"mean_charges_e": {"Pd": 0.27, "Au": 0.04, "Se": -0.17}, "charges_of_unlike_sites_e": {"Pd1": 0.13, "Pd2": 0.31}, "mean_basin_volumes_Å3": {"Pd": 17.3, "Au": 26.4, "Se": 23.4}}, "ground_state": {"method": "r²SCAN", "program": "our DFT code", "energy_above_hull_meV_per_atom": 44, "magnetic_order": "none"}, "run_times": {"this_property": ["Our DFT code, r²SCAN single point with Bader charges (14 atoms, 7×7×7 k-mesh): 54 s on 4 vCPUs (Intel Xeon)."]}}